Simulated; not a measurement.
{"formula": "ZrTiSnC", "space_group": "P6_3mc", "property": "electric field gradients and quadrupole couplings", "method": {"name": "r²SCAN", "program": "dft", "known_error": "In our tests on 74 crystals, 83 quadrupole couplings of various elements lay typically 10% from the measured ones, and within 25% four times in five, though small ones can be far off."}, "notes": ["The gradients are for atoms at rest. Vzz is the tensor's principal value of largest size. A coupling is the size of eQVzz/h, for the isotope's tabulated quadrupole moment Q (Stone, IAEA, INDC(NDS)-0833, 2021).", "Spin–orbit coupling is left out, which can move the gradients at and beside Sn. In our tests it moved some heavy elements' by next to nothing, and Bi's in Bi₂Se₃ by over half."], "caution": "Some of these results are doubtful; see the notes after them.", "values": {"sites": {"Zr": {"Vzz_1e21_V_per_m2": 4.42, "asymmetry": 0.0, "isotope": "91Zr", "quadrupole_coupling_size_MHz": 18.8, "highest_NQR_line_MHz": 5.64}, "Ti": {"Vzz_1e21_V_per_m2": 1.62, "asymmetry": 0.0, "Vzz_axis": "along c", "isotope": "49Ti", "quadrupole_coupling_size_MHz": 9.69, "highest_NQR_line_MHz": 2.08}, "Sn": {"Vzz_1e21_V_per_m2": -30.4, "asymmetry": 0.0}, "C": {"Vzz_1e21_V_per_m2": 0.18, "asymmetry": 0.0}}}, "structure": {"cell": {"a": 3.27, "c": 14.239}, "sites": [["Zr", "2b", "1/3", "2/3", 0], ["Ti", "2b", "1/3", "2/3", 0.3339], ["Sn", "2b", "1/3", "2/3", 0.6733], ["C", "2a", 0, 0, 0.4083]], "relaxed_in": "r²SCAN", "starting_structure": "a calculated one from the Open Quantum Materials Database"}, "ground_state": {"method": "r²SCAN", "program": "dft", "energy_above_hull_meV_per_atom": 31, "magnetic_order": "none"}, "notes_on_the_results": {"notes": ["At Zr, Sn and C, a coarser mesh of k-points may change the gradient by up to a quarter, or by 0.04 × 10²¹ V/m² where it is small."]}, "run_times": {"this_property": ["r²SCAN single point with electric field gradients (8 atoms, 3,750 k-points): 18 s on 16 vCPUs (AMD EPYC).", "r²SCAN single point with electric field gradients (8 atoms, 1,805 k-points): 30 s on 4 vCPUs (AMD EPYC).", "Together these used 6.8 vCPU-minutes."]}}